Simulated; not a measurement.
{"formula": "TiNiAl", "space_group": "P-62m", "property": "optical response and colour of a metal", "method": {"name": "r²SCAN", "program": "dft", "known_error": "In our tests on 21 metals, its reflectance near 633 nm missed the measured one by 4 percentage points in the median, but by 19 to 28 in copper, TiN and AuAl₂, and in an earlier test by 38 in VN."}, "notes": ["The spectrum is that of independent particles, without local fields or spin–orbit coupling. The free electrons' damping isn't calculated, but taken as 0.1 eV. The transitions between bands are smeared by 0.1 eV, and their lifetimes, which would smooth peaks and dips, are left out.", "A reflectance is a flat surface's at normal incidence, and the colour is that of its mirror reflection in daylight. They and ε are means over polarisations. The film is free-standing and has that mean ε, and the sunlight is AM1.5G. The sphere is far smaller than the wavelength, and a value for a range is a mean over photon energy.", "The lowest plasmon is taken as the first energy at which ε₁ rises through zero with an ε₂ under 2, or under 5 if that zero is sharp. The strongest peak of energy loss can lie far higher. Over 8 eV ε₁ often grazes zero, so the plasmon can be many eV wide, and another zero could have counted. Its energy hasn't been tested against measurement."], "caution": "Some of these results are doubtful; see the notes after them.", "values": {"unscreened_plasma_energy_of_free_electrons_eV": 2.34, "least_unscreened_plasma_energy_over_polarisations_eV": 0.78, "polarisation_of_plasmon_and_onset": "along c", "lowest_plasmon_eV": 16.17, "interband_onset_eV": null, "reflectance_percent": {"450 nm": 54, "550 nm": 58, "633 nm": 59, "650 nm": 59}, "permittivity_at_633_nm": {"ε1": -0.66, "ε2": 27}, "interband_ε2": {"0.5 eV": 20, "0.75 eV": 44, "1 eV": 38, "1.25 eV": 38, "1.5 eV": 39, "2 eV": 26, "3 eV": 18, "5 eV": 7.8}, "plasmonic_quality_−ε1/ε2_at_633_nm": 0.02, "colour_CIELAB": {"L*": 81, "a*": -1, "b*": 4, "C*": 4}, "sunlight_absorbed_by_an_opaque_piece_percent": 41, "daylight_through_a_10_nm_film_percent": 19, "width_of_hyperbolic_range_eV": 0.13, "absorption_of_a_small_sphere_in_water_um2_per_um3": {"400 to 700 nm": 13, "700 to 1350 nm": 3.3}, "mean_interband_ε2_from_800_to_2500_nm": 38}, "structure": {"cell": {"a": 6.744, "c": 3.169}, "sites": [["Ti", "3f", 0.4004, 0, 0], ["Ni", "1a", 0, 0, 0], ["Ni", "2d", "1/3", "2/3", 0.5], ["Al", "3g", 0.738, 0, 0.5]], "relaxed_in": "r²SCAN", "starting_structure": "a calculated one from the Alexandria database"}, "ground_state": {"method": "r²SCAN", "program": "dft", "energy_above_hull_meV_per_atom": 0, "magnetic_order": "none"}, "notes_on_the_results": {"notes": ["The free electrons' plasma energy is 2.34 eV (0.8 across c and 3.9 along c). The plasmon is given for light polarised along c, where the crystal conducts best. That polarisation's ε₁ first rises through zero at 0.54 eV, but with an ε₂ of 23 that is too damped to count as a plasmon. The lowest zero that is sharp, or has little loss, is the plasmon at 16.17 eV.", "Up to 8 eV, the mean ε₂ of the transitions between bands has a local peak of 46 at 0.8 eV. For light polarised along c, the ε₂ of the transitions between bands is already over 1 at 0.3 eV, the lowest energy that is looked at, so no onset is given. A clear window, in which it stays under 1 just above the plasmon, is looked for only where the plasmon lies under 5 eV.", "At 633 nm, by axis, ε is −4.5 + 30i across c and 7.0 + 23i along c. Depending on the polarisation, it reflects 63% across c and 52% along c, a contrast of 10 points by the unrounded values.", "The absorption of a small sphere of it in water has no strong, clear peak between 0.5 and 5 eV, but rises to 65 μm² per μm³ by 5 eV. The sphere's plasmon needs ε₁ near −3.5 and a small ε₂.", "From 0.3 eV, the lowest energy that is looked at, to 0.43 eV the crystal is hyperbolic: ε₁ is negative for one polarisation and positive for another, and in both larger in size than ε₂. The loss matters least at 0.30 eV, where ε is 52 + 18i across c and −106 + 55i along c. Its upper end is set by the negative ε₁, and just beyond it ε is −26 + 26i along c.", "Its free electrons move almost only along one direction. Such a metal often opens a gap by a Peierls distortion, which needs a larger cell or less symmetry than the relaxation allows.", "The remaining notes are on the crystal's structure and ground state.", "Learned potentials relaxed some other structures of this formula and put them higher, and DFT didn't calculate them, so one may still be lower."]}, "run_times": {"this_property": ["r²SCAN single point with independent-particle optics (9 atoms, 686 k-points, 70 empty bands): 18 min on 4 vCPUs (AMD EPYC)."]}}